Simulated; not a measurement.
{"formula": "PtCrSe4", "space_group": "C2/m", "property": "Bader charges", "method": {"name": "r²SCAN+rVV10, with Bader's analysis of the density", "program": "our DFT code", "known_error": "In our tests on over 100 crystals, our DFT code's and VASP's mean charges of an element differed by 0.01 e in the median, and by about 0.3 e at most, in perchlorates, where our DFT code's match a calculation with all the electrons."}, "notes": ["Sites are numbered by element in the order of the structure's list, and are given only where an element's atoms differ by 0.05 e or more.", "A Bader charge is not an oxidation state: in a salt it's usually smaller, and in an alloy it also counts how the atoms share the space.", "Our own script averages the atoms' charges, and gives any maximum of the density on a bond between two like atoms of a non-metal or metalloid to those atoms.", "Electrons between the atoms, as in an electride, count as an atom's unless the density has a maximum there.", "The values leave out spin–orbit coupling.", "The remaining notes are on the crystal's structure and ground state.", "Without a U, r²SCAN+rVV10 can turn an insulating sulfide or selenide with moments into a metal, as r²SCAN did GaV₄S₈ in our tests, though most such metals had no gap in HSE06 either.", "r²SCAN+rVV10 can give a metal moments that are too large, or that the real one lacks, and can choose the wrong order."], "structure": {"cell": {"a": 12.331, "b": 3.689, "c": 6.313, "beta": 120.63}, "sites": [["Pt", "2a", 0, 0, 0], ["Cr", "2d", 0, 0.5, 0.5], ["Se", "4i", 0.1271, 0, 0.4636], ["Se", "4i", 0.3733, 0, 0.0377]], "relaxed_in": "r²SCAN+rVV10", "starting_structure": "a calculated one from the Alexandria database"}, "values": {"mean_charges_e": {"Pt": 0.16, "Cr": 1.21, "Se": -0.34}, "charges_of_unlike_sites_e": {"Se1": -0.43, "Se2": -0.25}, "mean_basin_volumes_Å3": {"Pt": 17.6, "Cr": 10.5, "Se": 23.9}}, "ground_state": {"method": "r²SCAN+rVV10", "program": "our DFT code", "energy_above_hull_meV_per_atom": 37, "magnetic_order": "antiferromagnetic"}, "run_times": {"this_property": ["Our DFT code, r²SCAN+rVV10 single point with Bader charges (12 atoms, 384 k-points, spin-polarised): 39 s on 16 vCPUs (AMD EPYC)."]}}